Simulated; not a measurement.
{"formula": "ZnInGa6", "space_group": "Pmm2", "property": "Bader charges", "method": {"name": "r²SCAN, with Bader's analysis of the density", "program": "our DFT code", "known_error": "In our tests on over 100 crystals, our DFT code's and VASP's mean charges of an element differed by 0.01 e in the median, and by about 0.3 e at most, in perchlorates, where our DFT code's match a calculation with all the electrons."}, "notes": ["A Bader charge is not an oxidation state: in a salt it's usually smaller, and in an alloy it also counts how the atoms share the space.", "Our own script averages the atoms' charges, and gives any maximum of the density on a bond between two like atoms of a non-metal or metalloid to those atoms.", "Electrons between the atoms, as in an electride, count as an atom's unless the density has a maximum there."], "values": {"mean_charges_e": {"Zn": 0.08, "In": 0.13, "Ga": -0.03}, "mean_basin_volumes_Å3": {"Zn": 17.7, "In": 25.0, "Ga": 20.6}}, "structure": {"cell": {"a": 2.753, "b": 8.348, "c": 7.228}, "sites": [["Zn", "1a", 0, 0, 0], ["In", "1d", 0.5, 0.5, 0.3248], ["Ga", "1b", 0, 0.5, 0.9597], ["Ga", "1c", 0.5, 0, 0.3169], ["Ga", "2g", 0, 0.2297, 0.5077], ["Ga", "2h", 0.5, 0.2368, 0.8351]], "relaxed_in": "r²SCAN", "starting_structure": "a calculated one from the Alexandria database"}, "ground_state": {"method": "r²SCAN", "program": "our DFT code", "energy_above_hull_meV_per_atom": 104, "magnetic_order": "none"}, "run_times": {"this_property": ["Our DFT code, r²SCAN single point with Bader charges (8 atoms, 520 k-points): 65 s on 4 vCPUs (Intel Xeon)."]}}